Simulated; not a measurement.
{"formula": "MgTi2O5", "space_group": "Cmcm", "property": "the elastic constants, and the bulk, shear and Young's moduli", "method": {"name": "small strains, starting from the crystal as relaxed in RPBE", "program": "our DFT code", "run_in": "RPBE", "as_run": ["Our DFT code strained the relaxed crystal, in RPBE."], "in_general": "The cell is strained slightly along each independent direction, its atoms are relaxed, and the elastic constants are read from the stresses, in the ground state's own method and magnetic order. The moduli are Hill's means for a dense polycrystal at 0 K. They say how a perfect crystal gives at first, and nothing of when it yields or breaks. Our DFT code, VASP or ABINIT gives the forces and stresses, and our own scripts fit the constants to them. Outside our DFT code they also relax the atoms, and they correct VASP's stress for its cutoff.", "caveats": ["Real samples have Mg and Ti partly exchanged. This is the fully ordered structure."]}, "notes": ["Our DFT code strained the relaxed crystal, in RPBE."], "values": {"bulk_modulus_in_GPa": 149, "shear_modulus_in_GPa": 68, "Young's_modulus_in_GPa": 177}, "structure": {"cell": {"a": 3.772, "b": 9.903, "c": 10.237}, "sites": [["Mg", "4c", 0, 0.1957, 0.25], ["Ti", "8f", 0, 0.1316, 0.568], ["O", "4c", 0, 0.785, 0.25], ["O", "8f", 0, 0.0458, 0.1123], ["O", "8f", 0, 0.3144, 0.0625]], "relaxed_in": "RPBE", "starting_structure": "a calculated one from the Materials Project"}, "notes_on_the_results": {"notes": ["Elastic constants in GPa (atoms relaxed under strains of about 1%, x along a and y in the plane of a and b): C₁₁ = 279, C₁₂ = 135, C₁₃ = 97.0, C₂₂ = 249, C₂₃ = 75.8, C₃₃ = 223, C₄₄ = 66.9, C₅₅ = 81.5, C₆₆ = 50.5.", "A polycrystal, by Hill's mean: bulk modulus 149 GPa, shear modulus 68.0 GPa, Young's modulus 177 GPa, Poisson's ratio 0.30."]}, "run_times": {"this_calculation": ["Our DFT code, RPBE relaxation in a fixed cell for the elastic constants, 6 runs (16 atoms, 96 k-points): from 12 s to 36 s (both of those: 6 steps) on 16 vCPUs, summing to 2.1 min.", "Our DFT code, RPBE relaxation in a fixed cell for the elastic constants (16 atoms, 96 k-points, 3 steps): 41 s on 4 vCPUs (Intel Xeon).", "Together these used 37 vCPU-minutes."]}}